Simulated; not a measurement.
{"formula": "CsYCrCl6", "space_group": "C2", "property": "refractive index and optical absorption", "method": {"name": "r²SCAN+U+rVV10 by independent particles, moved to HSE06's gap, without excitons, local fields, phonons or spin–orbit coupling", "program": "dft", "known_error": "We have no test on magnets, and in our tests on 54 other crystals with direct gaps over 1.2 eV, it missed the refractive index measured below the gap by 3% on average."}, "notes": ["In a magnet one shift for all transitions is crude, and those within an ion's own shell, which colour many such crystals, are missing.", "The onsets share the error of HSE06's gap. In our tests on 44 magnetic insulators of 3d metals, HSE06 missed the measured gap, mostly an edge of absorption, by 0.7 eV on average, and was usually too wide.", "Coordinates of k are in the reciprocal axes of the conventional cell.", "The remaining notes are on the crystal's structure and ground state.", "In our tests on five chlorides and bromides, the gap in r²SCAN with a U was up to 1.5 eV too narrow.", "r²SCAN+U+rVV10 can choose the wrong magnetic order, or give one to a crystal that really has none."], "caution": "The crystal's structure or ground state is in some doubt; see the notes after the results.", "values": {"refractive_index_at_long_wavelengths": 1.62, "electronic_permittivity": 2.63, "refractive_index_at_589_nm": 1.64, "refractive_index_at_589_nm_by_polarisation": {"at 43° from c": 1.62, "along b": 1.65, "at 46° from a": 1.66}, "birefringence_at_long_wavelengths": 0.034, "birefringence_at_589_nm": 0.036, "abbe_number": 45, "onset_of_direct_absorption_at_1_per_μm_eV": 3.47, "onset_above_band_gap_eV": 0.06, "onset_of_direct_absorption_at_10_per_μm_eV": 6.21, "direct_absorption_at_589_nm_per_μm": 0, "efficiency_of_an_ideal_solar_cell_0.5_μm_thick_by_direct_absorption_percent": 0.3}, "structure": {"cell": {"a": 6.878, "b": 11.189, "c": 7.734, "beta": 93.43}, "sites": [["Cs", "2a", 0, 0, 0], ["Y", "2b", 0, 0.343, 0.5], ["Cr", "2b", 0, 0.6852, 0.5], ["Cl", "4c", 0.1318, 0.5306, 0.6873], ["Cl", "4c", 0.1774, 0.8342, 0.6734], ["Cl", "4c", 0.1885, 0.205, 0.7191]], "relaxed_in": "r²SCAN+U+rVV10 (U = 1 eV on Cr)", "starting_structure": "a calculated one from the Alexandria database"}, "ground_state": {"method": "r²SCAN+U+rVV10", "program": "dft", "energy_above_hull_meV_per_atom": 50, "magnetic_order": "ferromagnetic", "kind_of_order_is_decided_in_this_method": false}, "notes_on_the_results": {"notes": ["Every transition is moved up by 1.69 eV, which makes the least direct gap 3.44 eV, as in HSE06. The band gap in HSE06 is 3.41 eV, and without phonons nothing is absorbed between the two.", "The transition across r²SCAN+U+rVV10's least direct gap, at a point near k = (0, 0.67, 0.5), is weak: its Kane energy 2|p|²/m is 0.01 eV, as a mean over polarisations. No transition at that point up to 3.0 eV higher has a mean Kane energy of 1 eV.", "Some polarisation reaches 1 per μm at 3.44 eV, and each has done so by 5.25 eV. But they don't all reach it at once until 6.10 eV.", "Up to 10 eV, the mean ε₂, smoothed by 0.1 eV, has peaks of 0.56 at 6.3 eV, 0.55 at 6.9 eV and 3.8 at 8.0 eV.", "The remaining notes are on the crystal's structure and ground state.", "The magnetic order is undecided, since the lowest states are too close to rank with confidence."]}, "run_times": {"this_property": ["HSE06 single point with band energies (9 atoms, 24 k-points, bands at 3 k-points, spin-polarised): 34 s on 16 vCPUs (Intel Xeon).", "r²SCAN+U+rVV10 single point with independent-particle optics (9 atoms, 144 k-points, 36-point k-mesh for the optics, 102 bands, k·p interpolation between the k-points, spin-polarised): 41 s on 16 vCPUs (Intel Xeon).", "r²SCAN+U+rVV10 single point with independent-particle optics (9 atoms, 144 k-points, 1 k-point for the optics, 29 empty bands, spin-polarised): 71 s on 16 vCPUs (Intel Xeon).", "Together these used 39 vCPU-minutes."]}}